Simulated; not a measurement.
{"formula": "FeTe", "space_group": "Cmme", "property": "relaxed structure and ground state", "method": {"name": "r²SCANh", "program": "dft", "in_general": "The crystal is relaxed with density functional theory in a plane-wave PAW code, using r²SCANh, a hybrid of r²SCAN with a tenth of exact exchange, with spin. DFT starts from a learned potential's guess (PET-MAD or PET-OMat) where that lies near the starting structure, and from the starting structure too where the guess goes far. A few collinear magnetic orders are tried wherever a moment survives, and the relaxation keeps the starting symmetry unless such an order lowers it. All this is at 0 K, for perfectly ordered crystals, without zero-point energy, spin–orbit coupling, a Hubbard U or long-range dispersion forces. Here r²SCAN relaxes each crystal first and searches its magnetic orders. r²SCANh then relaxes it again on a coarser k-mesh, and its energy is corrected to the usual mesh by the change that r²SCAN shows between the two. That leaves an error of about 2 meV per atom in an insulator, and up to 20 in a metal. Where both functionals give a crystal no moments and a gap of over 0.15 eV, and r²SCAN shows that the coarser mesh displaces its structure, that is corrected in the same way.", "caveats": ["Spin–orbit coupling, which is left out, may narrow this gap. In our tests on 257 tellurides, pooled over methods from PBE and r²SCAN to hybrids and G₀W₀, it took 0.2 eV off the gap in the median, and up to 0.6.", "Real crystals have extra Fe between the layers, as in Fe₁.₀₅Te. It is left out here."]}, "caution": "Some of these results are doubtful; see the notes after them.", "values": {"volume_Å3_per_atom": 27.46, "density_g_per_cm3": 5.55, "formation_energy_eV_per_atom": -0.245, "band_gap_eV": 1.16, "least_direct_gap_eV": 1.16, "magnetic_order": "antiferromagnetic", "net_spin_moment_μB_per_formula_unit": 0.0, "largest_atomic_spin_moment_μB": 3.29}, "structure": {"cell": {"a": 5.553, "b": 6.077, "c": 6.51}, "sites": [["Fe", "4a", 0.25, 0, 0], ["Te", "4g", 0, 0.25, 0.2547]], "relaxed_in": "r²SCANh", "starting_structure": "a calculated one from the Materials Project", "before_relaxation": {"space_group": "P4/nmm", "origin_choice": 2, "cell": {"a": 3.656, "c": 6.515}, "sites": [["Fe", "2a", 0.75, 0.25, 0], ["Te", "2c", 0.25, 0.25, 0.2797]]}}, "notes_on_the_results": {"notes": ["Relaxed FeTe: space group Cmme, 4 atoms in the primitive cell, 27.46 Å³ per atom, 5.55 g/cm³", "The crystal began in space group P4/nmm with 4 atoms in the primitive cell, and lost some of that symmetry.", "Neighbours: Fe has 4 Te at 2.64 Å and 4 Fe (2 at 2.78 and 2 at 3.04 Å) [FeTe₄ tetrahedron, angles 102 to 117°]. Te has 4 Fe at 2.64 Å.", "The strongest bonds, judged by their lengths, form layers, and the shortest contact between those is Te–Te at 4.23 Å.", "Formation energy: −0.245 eV per atom, from ferromagnetic bcc Fe (space group Im-3m) and trigonal Te (space group P3_121).", "Magnetism: antiferromagnetic, with no net moment. Spins are parallel out to 2.78 Å, and opposed in all of the Fe–Fe pairs at 3.04 Å and in all at 4.12 Å. The moments within atomic spheres, whose radii are about 0.4 of each atom's shortest bond and so grow with it, are Fe ±3.29 μB. r²SCAN searched the magnetic orders from 22 collinear starts, and its best with opposed spins was then relaxed in r²SCANh, as were parallel spins. In r²SCANh it lies 368 meV per Fe below them, give or take 40 on these k-meshes. Only one of the two has a gap, so they may differ in the state of their orbitals and not just in the coupling of their spins. So that difference isn't given as the energy between orders. In r²SCAN itself, the best order with opposed spins lies 181 meV per Fe below parallel spins. The parallel state has little or no gap there.", "r²SCAN had relaxed the crystal to 26.70 Å³ per atom.", "In our tests HSE06 gave gaps of over 1 eV to several magnetic chalcogenides of V to Ni that may really be metals. So this one's gap may be false too, and its energy and structure are less sure than usual.", "Band gap (r²SCANh): 1.16 eV, direct. That is in the zone of the magnetic cell, which is twice as large as the crystal's primitive cell and folds its bands. Spin–orbit coupling, which is left out, may narrow this gap. In our tests on 257 tellurides, pooled over methods from PBE and r²SCAN to hybrids and G₀W₀, it took 0.2 eV off the gap in the median, and up to 0.6. On this structure r²SCAN's gap is 0.59 eV, and its least direct gap is 0.60 eV."], "on_the_method": {"caveats": ["In our tests HSE06 gave gaps of over 1 eV to several magnetic chalcogenides of V to Ni that may really be metals. So this one's gap may be false too, and its energy and structure are less sure than usual.", "Its layers, chains or molecules are all but unbound in this functional, so its volume probably depends on where the relaxation stopped."]}}, "run_times": {"this_calculation": ["r²SCAN single point, 29 runs: from 6 s (8 atoms, 64 k-points, spin-polarised) to 20 s (8 atoms, 144 k-points, spin-polarised, light settings) on 4 vCPUs, summing to 6.0 min.", "r²SCAN single point, 3 runs (spin-polarised): from 12 s (8 atoms, 250 k-points, light settings) to 20 s (16 atoms, 96 k-points, light settings) on 16 vCPUs, summing to 46 s.", "r²SCAN relaxation, 3 runs (4 atoms): from 12 s (392 k-points, 6 steps) to 26 s (432 k-points, spin-polarised, 9 steps) on 4 vCPUs (Intel Xeon), summing to 51 s.", "r²SCAN relaxation, 14 runs (spin-polarised): from 6 s (8 atoms, 200 k-points, 2 steps) to 78 s (16 atoms, 108 k-points, 11 steps) on 16 vCPUs, summing to 5.6 min.", "r²SCAN single point, 3 runs (spin-polarised, light settings): from 17 s (4 atoms, 288 k-points) to 46 s (8 atoms, 200 k-points) on 4 vCPUs (Intel Xeon), summing to 81 s.", "r²SCANh single point, 2 runs (8 atoms, spin-polarised): 9 s (32 k-points) and 21 s (64 k-points) on 16 vCPUs (AMD EPYC).", "PBEsol+U single point, 7 runs (spin-polarised): from 3 s to 11 s (both of those: 8 atoms, 16 k-points) on 4 vCPUs (AMD EPYC), summing to 51 s.", "PBEsol+U search for the lowest filling of the orbitals, 2 runs (spin-polarised, light settings): 25 s (4 atoms, 32 k-points) and 31 s (8 atoms, 16 k-points) on 4 vCPUs (AMD EPYC).", "r²SCANh single point, 3 runs (spin-polarised): from 74 s (4 atoms, 128 k-points) to 4.3 min (8 atoms, 64 k-points) on 16 vCPUs, summing to 7.8 min.", "PBEsol+U single point (4 atoms, 32 k-points, spin-polarised): 3 s on 4 vCPUs (AMD EPYC).", "r²SCANh relaxation (8 atoms, 64 k-points, spin-polarised, 7 steps): 95 s on 16 vCPUs (AMD EPYC).", "r²SCANh relaxation (4 atoms, 128 k-points, spin-polarised, 6 steps): 8.2 min on 16 vCPUs (AMD EPYC).", "r²SCAN single point with band energies (8 atoms, 200 k-points, bands at 108 k-points, spin-polarised): 10 s on 16 vCPUs (AMD EPYC).", "r²SCAN single point with band energies (8 atoms, 200 k-points, bands at 18 k-points, spin-polarised): 25 s on 4 vCPUs (AMD EPYC).", "r²SCANh single point with band energies (8 atoms, 32 k-points, bands at 5 k-points, spin-polarised): 23 s on 16 vCPUs (AMD EPYC).", "Together these used 7.4 vCPU-hours."]}}